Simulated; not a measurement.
{"material": "amorphous SiO₂/largely crystalline HfO₂ with an oxide layer of 75% Ti and 25% Nb", "family": "dipole layers between amorphous silica and largely crystalline hafnia", "design": {"dopant": "Ti", "codopant": "Nb", "share": 25}, "added_cations_1e14_per_cm2": {"Nb": 1.81, "Ti": 5.44}, "method": "Learned potentials made this structure. NEP89 quenched the two films, and PET-MAD relaxed them, and then, with every mass set to 25 u, melted the middle of the stack at 5000 K, held it at 3200 K for 4.5 ps, cooled it to 1400 K in 9 ps and then to 100 K, and relaxed it. r²SCAN at 500 eV (PAW, Γ point, dipole correction) then relaxed it for up to 12 steps, towards 0.12 eV/Å. Atoms tagged 0 stayed where the potentials put them, and those tagged 2 moved as one body. The undoped stacks' and crystalline oxides' values were calculated beforehand in the DFT code, with the same PAW files. A threshold shift is the vacuum step of a blank, which is the same stack with a layer of HfO₂, less this stack's.", "check_against_measurements": "This method missed its check: for six elements, differences between mean shifts were 0.32 V off, where 0.25 was allowed and predicting no change gives 0.44. That supports a large change's direction, and not its size. The other quantities are unchecked. No measured shift was compared for Nb. Measured with Ti alone, in other stacks: about +0.25 V for 1 nm of its oxide (Maeng et al., Applied Physics Letters 96, 082905, 2010).", "limits": "There is no silicon channel, gate metal or fixed charge, and the layer was put at the interface by hand. The potentials have no explicit long-range electrostatics. PET-MAD's energies favour large dipoles more than r²SCAN's do, so it probably exaggerates differences between layers. The slab's free faces can set its gap. The melt's height is fixed by an assumed volume for each oxide, which the added thickness mostly repeats.", "note": "This is one small glass. Its step scatters from glass to glass by 0.6 to 1.2 V, depending on the layer, so only the mean of many is a prediction. A state's shares are as the DFT code divides it among the atoms, and another division would give other shares.", "zero_of_the_shifts": "The blank only adds HfO₂ to HfO₂, which should shift nothing, yet its vacuum step lies 0.26 ± 0.05 V from that of the stack with no layer, for an unknown cause. So the zero of these shifts is unsure by about that much, and those from the blank were mostly more negative than the measured ones. This layer's mean shift is negative from the blank and positive from the stack with no layer, so the calculation doesn't show which way it moves a threshold.", "threshold_shift_of_all_cells_V": {"mean": -0.107, "standard_error": 0.066, "cells": 125, "mean_from_the_stack_with_no_layer": 0.155}, "r2SCAN": {"vacuum_step_hafnia_less_silica_eV": -1.528, "slab_gap_eV": 3.284, "highest_filled_state_shares": {"O": 0.95, "Si": 0.01, "Hf": 0.04, "Nb": 0.0, "Ti": 0.0}, "lowest_empty_state_shares": {"O": 0.26, "Si": 0.01, "Hf": 0.01, "Nb": 0.35, "Ti": 0.37}, "threshold_shift_V": -0.301, "largest_force_left_eV_per_angstrom": 0.057, "dopants": {"Nb": {"effective_coordination_number": 4.51, "oxygen_bond_angstrom": 1.9, "share_of_its_oxygens_on_Si": 0.4, "share_of_its_oxygens_on_Hf": 0.3}, "Ti": {"effective_coordination_number": 4.49, "oxygen_bond_angstrom": 1.87, "share_of_its_oxygens_on_Si": 0.5, "share_of_its_oxygens_on_Hf": 0.42}}, "Si_O_Si_bridges": 37, "oxygens_on_one_Si": 22, "O_O_bonds": 0}, "structure_from_the_learned_potentials": {"cell_angstrom": [10.5, 10.5, 29.0], "elements": "O O Si O O Si O O O O Si Si O Si O O Si Si Si O Si O O O Si Si O O O O Si Si O O O O Si O O O O O Si O Si Si O Si O O O O Si O O O O O O O O Si O Si Si Si O O Si O O O O O Hf O O O O O O Hf Hf Hf Hf O Hf Hf O O O O O O O Hf O Hf O O O O O O Hf O Hf Hf O O Hf O Hf O O O O O Hf Hf Hf O O Hf O O O Hf O O O Hf Hf O O Hf O O O O Hf Hf O O O Nb Ti O O O O O O O O Ti Ti O O O Ti O O O Nb Ti O Ti O", "tags": "1001110011011110011100101001010001101000000101000011000101100111111101012112212121111221111122222121122112221122212211111111222211122122121122221111111111111111111111111", "positions_angstrom": [[9.49, 5.023, 10.217], [4.109, 6.675, 7.367], [1.584, 4.051, 7.891], [9.92, 0.876, 11.146], [7.296, 6.062, 11.001], [0.602, 4.879, 10.56], [2.352, 7.379, 5.614], [8.678, 5.124, 7.508], [4.844, 6.94, 10.64], [8.918, 2.458, 9.357], [1.629, 8.667, 6.335], [8.441, 5.034, 11.527], [0.499, 3.494, 11.39], [0.887, 9.535, 9.076], [3.971, 1.477, 10.422], [1.655, 8.47, 7.961], [7.398, 9.168, 8.424], [1.508, 7.008, 12.612], [3.968, 1.492, 12.039], [9.256, 2.45, 20.126], [3.836, 0.393, 6.192], [2.869, 3.189, 7.423], [2.478, 2.075, 12.496], [0.127, 3.354, 7.726], [7.043, 9.12, 13.687], [7.943, 5.652, 6.144], [7.91, 9.407, 5.324], [4.314, 1.848, 15.133], [6.96, 10.434, 7.504], [2.073, 0.043, 9.508], [5.672, 6.67, 7.787], [6.789, 10.482, 5.883], [5.194, 10.15, 5.642], [2.946, 7.738, 12.464], [2.257, 0.111, 15.054], [5.534, 3.272, 6.549], [9.199, 0.852, 9.608], [0.074, 8.82, 5.847], [6.182, 8.06, 8.483], [6.534, 6.389, 6.456], [7.602, 4.289, 5.271], [2.514, 9.981, 5.94], [3.943, 3.288, 6.193], [4.359, 9.513, 10.14], [9.007, 8.393, 6.049], [3.852, 0.369, 14.658], [3.984, 0.674, 7.798], [2.973, 6.073, 6.361], [8.116, 2.613, 7.174], [3.692, 1.853, 5.439], [5.727, 4.281, 13.903], [1.67, 4.483, 9.438], [9.042, 3.619, 8.022], [3.614, 4.779, 5.539], [7.008, 1.477, 5.238], [5.856, 8.548, 12.742], [8.846, 6.849, 5.497], [0.418, 8.158, 12.963], [9.349, 5.425, 12.804], [8.65, 8.45, 7.648], [5.913, 5.393, 8.755], [3.656, 0.271, 9.368], [5.336, 2.218, 12.435], [6.004, 3.682, 12.437], [2.26, 5.762, 16.223], [5.823, 5.698, 10.384], [7.597, 3.694, 11.992], [5.243, 4.446, 11.211], [7.038, 2.917, 6.008], [8.007, 10.117, 9.683], [1.665, 5.462, 7.113], [6.828, 2.607, 16.021], [0.482, 5.955, 23.755], [6.704, 5.812, 19.472], [2.923, 4.301, 19.515], [8.122, 7.696, 21.747], [5.402, 0.7, 21.942], [0.786, 7.789, 18.417], [8.167, 2.444, 23.701], [4.211, 9.536, 20.127], [0.477, 2.455, 23.76], [5.317, 9.437, 18.372], [2.449, 7.552, 19.652], [0.166, 5.74, 18.449], [5.092, 6.092, 18.227], [0.475, 9.457, 23.762], [6.874, 4.195, 23.328], [7.92, 7.603, 19.532], [9.361, 9.184, 19.982], [4.412, 9.587, 15.512], [3.885, 7.898, 18.025], [6.814, 9.412, 19.806], [8.122, 4.193, 21.743], [8.167, 9.441, 23.707], [5.402, 4.2, 21.938], [1.624, 7.706, 23.333], [0.152, 0.703, 21.944], [2.884, 0.626, 19.657], [2.872, 7.712, 21.746], [3.658, 2.454, 20.061], [6.64, 0.029, 14.384], [8.122, 0.692, 21.748], [5.402, 7.704, 21.94], [1.628, 9.426, 19.994], [7.764, 0.75, 19.596], [0.15, 7.705, 21.946], [4.286, 2.451, 22.227], [6.873, 7.696, 23.331], [3.989, 0.14, 12.989], [0.66, 5.302, 16.218], [1.622, 0.705, 23.336], [8.172, 5.94, 23.701], [9.538, 2.45, 22.23], [9.24, 0.595, 18.283], [5.726, 2.449, 23.755], [2.918, 9.457, 23.706], [2.452, 5.81, 17.883], [1.074, 1.022, 18.979], [7.854, 4.082, 19.679], [2.692, 9.092, 16.475], [5.059, 3.66, 15.671], [1.434, 5.892, 20.106], [2.409, 7.303, 15.739], [10.29, 2.416, 18.217], [2.873, 4.203, 21.742], [2.923, 5.955, 23.697], [2.92, 2.458, 23.704], [9.54, 5.949, 22.229], [0.725, 9.778, 16.861], [1.145, 3.772, 18.773], [4.046, 6.052, 20.052], [9.536, 9.452, 22.233], [6.871, 0.695, 23.333], [6.604, 0.298, 17.611], [5.729, 5.949, 23.752], [4.29, 5.952, 22.224], [9.257, 5.994, 20.065], [0.152, 4.2, 21.944], [3.562, 10.496, 17.861], [8.87, 7.015, 17.713], [1.627, 4.203, 23.331], [4.285, 9.453, 22.231], [5.724, 9.448, 23.759], [2.873, 0.709, 21.749], [4.494, 4.21, 18.067], [0.6, 2.052, 12.531], [4.44, 8.387, 11.615], [0.195, 0.354, 13.443], [6.159, 5.551, 16.472], [7.343, 8.056, 14.938], [0.484, 2.054, 16.373], [0.045, 3.14, 13.942], [1.305, 5.836, 13.75], [1.182, 6.199, 11.241], [6.762, 2.456, 19.511], [10.05, 9.503, 12.125], [7.224, 0.894, 15.919], [10.258, 0.138, 8.553], [3.35, 4.758, 15.615], [8.382, 9.235, 12.751], [0.288, 0.54, 15.52], [8.763, 5.622, 15.312], [9.131, 4.172, 18.117], [8.97, 0.498, 15.604], [7.649, 6.715, 16.221], [10.315, 4.989, 14.35], [0.235, 8.897, 10.425], [0.218, 9.701, 18.776], [6.472, 7.773, 17.855]]}, "structure_after_r2SCAN": {"cell_angstrom": [10.5, 10.5, 29.0], "elements": "O O Si O O Si O O O O Si Si O Si O O Si Si Si O Si O O O Si Si O O O O Si Si O O O O Si O O O O O Si O Si Si O Si O O O O Si O O O O O O O O Si O Si Si Si O O Si O O O O O Hf O O O O O O Hf Hf Hf Hf O Hf Hf O O O O O O O Hf O Hf O O O O O O Hf O Hf Hf O O Hf O Hf O O O O O Hf Hf Hf O O Hf O O O Hf O O O Hf Hf O O Hf O O O O Hf Hf O O O Nb Ti O O O O O O O O Ti Ti O O O Ti O O O Nb Ti O Ti O", "tags": "1001110011011110011100101001010001101000000101000011000101100111111101012112212121111221111122222121122112221122212211111111222211122122121122221111111111111111111111111", "positions_angstrom": [[9.55, 4.867, 10.079], [4.109, 6.675, 7.367], [1.584, 4.051, 7.891], [9.982, 0.808, 11.088], [7.347, 5.937, 10.95], [0.655, 4.82, 10.511], [2.352, 7.379, 5.614], [8.678, 5.124, 7.508], [4.822, 6.812, 10.616], [8.928, 2.408, 9.333], [1.629, 8.667, 6.335], [8.502, 4.883, 11.396], [0.665, 3.431, 11.347], [0.911, 9.521, 9.05], [4.052, 1.414, 10.333], [1.655, 8.47, 7.961], [7.398, 9.168, 8.424], [1.557, 6.892, 12.531], [4.092, 1.329, 11.94], [9.508, 1.896, 19.8], [3.836, 0.393, 6.192], [2.869, 3.189, 7.423], [2.627, 1.902, 12.456], [0.127, 3.354, 7.726], [7.159, 8.82, 13.498], [7.943, 5.652, 6.144], [7.91, 9.407, 5.324], [4.506, 1.398, 14.964], [6.96, 10.434, 7.504], [2.091, 0.006, 9.548], [5.672, 6.67, 7.787], [6.789, 10.482, 5.883], [5.194, 10.15, 5.642], [2.967, 7.673, 12.401], [2.468, -0.363, 14.809], [5.534, 3.272, 6.549], [9.217, 0.819, 9.577], [0.074, 8.82, 5.847], [6.182, 8.06, 8.483], [6.534, 6.389, 6.456], [7.602, 4.289, 5.271], [2.514, 9.981, 5.94], [3.943, 3.288, 6.193], [4.379, 9.416, 10.041], [9.007, 8.393, 6.049], [4.049, -0.053, 14.429], [3.984, 0.674, 7.798], [2.973, 6.073, 6.361], [8.116, 2.613, 7.174], [3.692, 1.853, 5.439], [5.954, 3.979, 13.822], [1.757, 4.454, 9.42], [9.042, 3.619, 8.022], [3.614, 4.779, 5.539], [7.008, 1.477, 5.238], [5.952, 8.281, 12.58], [8.846, 6.849, 5.497], [0.453, 7.999, 12.969], [9.47, 5.246, 12.627], [8.65, 8.45, 7.648], [5.913, 5.393, 8.755], [3.678, 0.203, 9.334], [5.5, 1.992, 12.309], [6.14, 3.471, 12.323], [2.506, 5.274, 15.95], [5.842, 5.602, 10.382], [7.705, 3.513, 11.805], [5.318, 4.311, 11.187], [7.038, 2.917, 6.008], [8.029, 10.1, 9.67], [1.665, 5.462, 7.113], [7.063, 2.201, 15.851], [0.729, 5.382, 23.435], [6.938, 5.266, 19.148], [3.168, 3.736, 19.192], [8.37, 7.123, 21.426], [5.649, 0.128, 21.622], [1.023, 7.212, 18.12], [8.414, 1.871, 23.381], [4.444, 8.999, 19.827], [0.724, 1.882, 23.44], [5.558, 8.94, 18.106], [2.678, 6.99, 19.34], [0.375, 5.206, 18.156], [5.289, 5.59, 17.92], [0.722, 8.884, 23.442], [7.122, 3.622, 23.008], [8.132, 7.064, 19.256], [9.6, 8.637, 19.674], [4.617, 9.109, 15.187], [4.113, 7.418, 17.74], [7.056, 8.88, 19.535], [8.37, 3.62, 21.423], [8.414, 8.868, 23.387], [5.649, 3.627, 21.618], [1.872, 7.133, 23.012], [0.399, 0.13, 21.624], [3.104, 0.079, 19.348], [3.119, 7.139, 21.426], [3.903, 1.897, 19.732], [6.757, -0.27, 14.187], [8.369, 0.119, 21.428], [5.649, 7.131, 21.62], [1.872, 8.871, 19.659], [8.024, 0.21, 19.29], [0.397, 7.132, 21.626], [4.534, 1.878, 21.907], [7.12, 7.123, 23.011], [4.143, -0.126, 12.743], [0.881, 4.902, 16.006], [1.87, 0.132, 23.016], [8.419, 5.367, 23.381], [9.785, 1.877, 21.91], [9.483, 0.049, 17.954], [5.973, 1.876, 23.435], [3.165, 8.884, 23.386], [2.83, 5.294, 17.592], [1.296, 0.483, 18.688], [8.087, 3.541, 19.363], [2.945, 8.595, 16.192], [5.248, 3.199, 15.524], [1.684, 5.31, 19.783], [2.702, 6.806, 15.472], [10.539, 1.886, 17.904], [3.12, 3.63, 21.422], [3.17, 5.382, 23.376], [3.167, 1.886, 23.384], [9.787, 5.376, 21.909], [0.955, 9.217, 16.569], [1.414, 3.242, 18.399], [4.294, 5.479, 19.744], [9.783, 8.879, 21.913], [7.118, 0.122, 23.013], [6.846, -0.191, 17.368], [5.976, 5.376, 23.432], [4.537, 5.379, 21.904], [9.487, 5.435, 19.758], [0.399, 3.627, 21.624], [3.818, 10.0, 17.564], [9.063, 6.558, 17.444], [1.874, 3.63, 23.01], [4.532, 8.88, 21.911], [5.972, 8.876, 23.439], [3.12, 0.136, 21.429], [4.789, 3.659, 17.7], [0.735, 1.895, 12.364], [4.462, 8.304, 11.539], [0.427, 0.151, 13.247], [6.348, 5.151, 16.178], [7.52, 7.732, 14.71], [0.77, 1.538, 16.073], [0.103, 2.885, 13.804], [1.433, 5.613, 13.551], [1.166, 6.201, 11.116], [7.011, 1.911, 19.229], [10.147, 9.341, 12.032], [7.455, 0.496, 15.709], [10.288, 0.112, 8.527], [3.492, 4.21, 15.291], [8.464, 9.026, 12.547], [0.505, 0.028, 15.249], [8.929, 5.235, 15.11], [9.372, 3.629, 17.808], [9.177, 0.031, 15.316], [7.8, 6.349, 15.966], [10.464, 4.717, 14.144], [0.266, 8.799, 10.357], [0.447, 9.155, 18.459], [6.667, 7.274, 17.594]]}, "run_times": ["melt and quench of 2 cells with the learned potential PET-MAD, 64 runs (169 atoms): 2,472 to 5,498 s each on 4 vCPUs (AMD EPYC, Intel Xeon).", "r²SCAN relaxation, 127 runs (169 atoms): 113 to 826 s each on 16 vCPUs (AMD EPYC, Intel Xeon).", "HSE06 single point, 4 runs (169 atoms): 507 to 950 s each on 16 vCPUs (AMD EPYC, Intel Xeon)."]}